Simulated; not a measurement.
{"formula": "MgHf3N4", "space_group": "Pm-3m", "property": "band gap", "method": {"name": "HSE06, without phonons or spin–orbit coupling", "program": "dft", "known_error": "In our tests HSE06 closed several narrow gaps, of up to 0.3 eV, and an optical one of 0.75 eV. A zero can also be false where the real crystal has a lower symmetry."}, "notes": ["The calculation keeps the crystal's symmetry, so it could miss a gap that needs orbitals or charges to order, or atoms to pair."], "values": {"band_gap_eV": 0.0}, "structure": {"cell": {"a": 4.486}, "sites": [["Mg", "1a", 0, 0, 0], ["Hf", "3c", 0, 0.5, 0.5], ["N", "1b", 0.5, 0.5, 0.5], ["N", "3d", 0.5, 0, 0]], "relaxed_in": "r²SCAN", "starting_structure": "a calculated one from the Alexandria database"}, "ground_state": {"method": "r²SCAN", "program": "dft", "energy_above_hull_meV_per_atom": 0, "band_gap_eV": 0.0, "band_gap_with_spin_orbit_eV": 0.0, "magnetic_order": "none"}, "run_times": {"this_property": ["HSE06 single point with band energies (8 atoms, 256 k-points, bands at 2 k-points): 53 s on 16 vCPUs (AMD EPYC)."]}}